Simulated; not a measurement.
{"material": "amorphous Ti₅₇Cu₃₃B₁₀", "nominal_atomic_percent": {"B": 10.0, "Cu": 33.0, "Ti": 57.0}, "how_its_cells_were_made": "The learned potential PET-MAD-S 1.6 cooled 6 melts of about 100 atoms (starting temperature 2700 to 3100 K) at 74 to 85 K/ps, with its pressure corrected to DFT's, to 45% of their starting temperature, and then to 300 K in a few ps. VASP, in r²SCAN at one k-point, without spin, then relaxed each glass's atoms and volume at 0 K. So fast a quench leaves more disorder than a real glass has, and the composition may really crystallise or unmix.", "cell": "Number 3 of 6. One cell's values scatter about the glass's.", "atoms_in_the_cell": {"B": 10, "Cu": 32, "Ti": 56}, "structure": {"method": "A learned potential's quench, relaxed in r²SCAN by VASP.", "cubic_cell_side_angstrom": 11.166, "positions_angstrom": {"B": [[4.84, 9.53, 8.57], [3.67, 9.06, 5.52], [7.01, 1.08, 11.17], [10.42, 6.17, 3.0], [9.88, 1.68, 2.71], [11.03, 2.82, 3.12], [4.61, 2.77, 9.96], [9.3, 0.62, 4.14], [5.78, 1.43, 9.9], [5.74, 5.46, 4.29]], "Cu": [[9.89, 8.65, 0.65], [0.02, 2.96, 6.67], [2.88, 1.17, 3.71], [10.51, 8.8, 7.1], [8.26, 2.96, 6.97], [4.45, 8.89, 1.37], [7.23, 9.64, 8.85], [0.8, 4.38, 8.42], [5.31, 1.67, 3.44], [2.12, 7.93, 0.95], [1.9, 5.58, 6.11], [5.69, 0.25, 8.03], [1.71, 8.25, 5.8], [0.02, 3.81, 10.96], [2.65, 5.4, 1.05], [1.64, 1.12, 6.83], [8.11, 10.47, 0.07], [1.07, 4.12, 2.16], [9.07, 8.18, 3.2], [3.01, 2.66, 1.88], [8.37, 8.0, 5.5], [8.43, 10.1, 6.82], [4.23, 6.93, 10.98], [0.62, 6.84, 7.62], [2.09, 10.55, 5.06], [0.23, 8.26, 2.61], [4.7, 4.29, 0.63], [2.17, 3.19, 5.41], [6.11, 10.83, 1.88], [6.48, 5.9, 0.01], [1.09, 10.61, 2.75], [8.79, 4.7, 11.04]], "Ti": [[6.68, 4.36, 2.43], [1.86, 6.25, 3.5], [3.51, 10.6, 7.1], [2.74, 8.75, 3.34], [8.54, 6.44, 1.6], [6.45, 3.44, 5.1], [9.35, 1.68, 0.21], [5.82, 2.82, 7.95], [8.49, 7.55, 7.86], [2.09, 6.05, 9.78], [4.27, 4.56, 6.42], [10.59, 9.88, 4.82], [3.24, 11.08, 1.35], [3.49, 7.76, 7.63], [7.72, 10.12, 4.07], [10.74, 7.14, 5.06], [9.86, 10.39, 9.33], [9.74, 5.18, 6.8], [6.87, 8.49, 1.34], [5.88, 9.17, 6.47], [0.17, 6.28, 0.89], [4.58, 6.41, 2.33], [0.83, 10.28, 0.04], [9.6, 4.04, 2.09], [7.52, 5.14, 8.61], [6.41, 7.68, 3.87], [1.14, 10.07, 8.17], [2.95, 3.0, 8.11], [7.65, 1.49, 2.53], [2.45, 3.25, 10.69], [9.16, 2.83, 4.62], [4.33, 1.81, 5.87], [4.87, 10.31, 4.04], [10.15, 5.93, 9.49], [8.47, 5.55, 4.28], [4.1, 6.95, 4.98], [5.05, 1.81, 0.86], [3.96, 4.05, 3.67], [6.89, 3.28, 10.6], [6.37, 6.31, 6.43], [0.71, 1.63, 1.39], [0.02, 4.55, 4.54], [5.8, 7.5, 9.0], [0.58, 1.38, 9.33], [0.3, 8.1, 9.76], [10.01, 0.8, 6.74], [3.45, 0.75, 9.74], [7.94, 1.12, 9.01], [3.11, 9.07, 10.03], [7.03, 0.89, 5.65], [5.57, 10.39, 10.57], [4.65, 4.95, 9.28], [0.37, 1.25, 4.46], [8.2, 7.71, 10.37], [9.71, 10.62, 2.18], [9.7, 3.22, 8.96]]}}, "density": {"method": "The volume that VASP's r²SCAN gave after the learned potential's quench.", "known_error": "Against 31 measured amorphous metals it was 3% high on average, and its root-mean-square error in a change was 9%.", "g_per_cm3": 5.75}, "resistivity": {"method": "Calculated by the Kubo–Greenwood formula, in r²SCAN without spin, by our plane-wave PAW DFT code, at 500 eV on a shifted 3×3×3 mesh. The formula's delta function is broadened to a half-width of 0.1 eV at 1/e of its height. The conductivity is averaged over the axes. The structure is VASP's relaxed one, with no thermal motion, so the temperature enters only by the Fermi function. Spin–orbit coupling, localisation beyond the cell, and a real sample's impurities, voids and surfaces are left out.", "known_error": "It narrowly missed our bar on 93 measured amorphous metals with under 40% of Mn, Fe and Co. It was about 10% low on average, and the root-mean-square error of the logarithm was 26% (32% among films), against 53% for one constant. By a split made afterwards, the 71 that are based on transition metals give 21% against 28%, with 83% of clearly different pairs in the right order, where our bar is 85%. All ten that measure over 300 µΩ cm came out at 0.4 to 0.7 of that. Only one of the 93 held nitrogen, and none was a boride or phosphide of an early transition metal.", "at_300_k_microohm_cm": 200.0, "at_other_broadenings_microohm_cm": {"0.05 eV": 196.0, "0.2 eV": 198.0, "0.4 eV": 185.0}, "notes_on_the_results": {"cautions": ["The ten checked alloys that were calculated at over 200 µΩ cm came out at 0.5 to 1.4 of their measured values, and mostly too low."]}}, "density_of_states": {"method": "Our sums over the same levels, in r²SCAN without spin, by our plane-wave PAW DFT code, each broadened by exp(−x²/s²) with s = 0.15 eV, and counting both spins.", "known_error": "It wasn't checked against measurements. A measured Sommerfeld coefficient is larger than the bare one, by the electrons' coupling to vibrations and spins.", "at_the_fermi_level_per_ev_and_atom": 0.87}, "run_times": ["r²SCAN ground state and Kubo–Greenwood sums in our DFT code (98 atoms): 248 s on 16 vCPUs (AMD EPYC)."]}